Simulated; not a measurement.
{"formula": "CaRhIrP2", "space_group": "C2/m", "property": "Mössbauer parameters", "of": {"nucleus": "193Ir"}, "method": {"name": "r²SCAN", "program": "dft", "known_error": "These runs use's own PAW data, which differ from the ground state's."}, "notes": ["Spin–orbit coupling is left out, which can move the gradients at and beside Ir. In our tests it moved some heavy elements' by next to nothing, and Bi's in Bi₂Se₃ by over half.", "Where the asymmetry is near 1, the signs and Vzz's axis say little."], "values": {"sites": {"Ir": {"isomer_shift_mm_per_s": -0.38, "quadrupole_splitting_mm_per_s": 1.41, "Vzz_1e21_V_per_m2": 8.24, "asymmetry": 0.84, "Vzz_axis": "at 43° to its shortest bond (to P)"}}}, "structure": {"cell": {"a": 11.622, "b": 3.97, "c": 8.927, "beta": 120.74}, "sites": [["Ca", "4i", 0.1921, 0, 0.1519], ["Rh", "4i", 0.0448, 0, 0.7274], ["Ir", "4i", 0.3487, 0, 0.5822], ["P", "4i", 0.1409, 0, 0.5557], ["P", "4i", 0.4506, 0, 0.143]], "relaxed_in": "r²SCAN", "starting_structure": "a calculated one from the Alexandria database"}, "ground_state": {"method": "r²SCAN", "program": "dft", "energy_above_hull_meV_per_atom": 87, "magnetic_order": "none"}, "notes_on_the_results": {"notes": ["The parameters are for atoms at rest. Velocities are for the γ ray of 73 keV. The splitting has the sign of eQVzz, for the ground level's tabulated quadrupole moment Q of +751 mb (Stone, IAEA, INDC(NDS)-0833, 2021).", "By Löwdin's projections in the DFT code, Ir's d orbitals hold 8.07 electrons, and dxy + dx²−y² − (dxz + dyz)/2 − dz² is −0.16, with z along the axis of Vzz. These counts move charge from anions to cations, so they compare only between sites with like neighbours, and to about 0.03 electron. A positive imbalance makes Vzz more positive, but uneven p orbitals, which aren't counted, often outweigh it.", "The isomer shift is against Ir metal, from the density at the nucleus by a straight line that is fitted to the measured shifts of 7 sites. So few sites make the known error itself unsure, and five of them are complex ions, which we calculated in salts of our own choice."]}, "run_times": {"this_property": ["r²SCAN single point with electric field gradients (10 atoms, 2,400 k-points): 65 s on 16 vCPUs (Intel Xeon).", "r²SCAN single point with electric field gradients on a coarser k-mesh as a check (10 atoms, 1,080 k-points): 35 s on 4 vCPUs (AMD EPYC).", "r²SCAN single point (10 atoms, 525 k-points): 20 s on 16 vCPUs (Intel Xeon).", "Together these used 25 vCPU-minutes."]}}